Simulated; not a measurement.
{"property": "hyperfine couplings of a paramagnetic defect, as ESR and ENDOR would see them", "host": "wurtzite ZnO", "formula": "ZnO", "defect": "Sn on a site of Zn", "symbol": "Sn_Zn", "charge": 1, "spin_S": "1/2", "method": "Every coupling is calculated by DFT, and not measured, in the plane-wave PAW program VASP 6.6.1 (a patched build), with the tensors as in Szász, Hornos, Marsman and Gali (Phys. Rev. B 88, 075202). Each is under its method's name: the screened hybrid HSE06; DD-PBE0, an unscreened hybrid with a share of 1/ε∞ = 0.229 of exact exchange (with ε∞ from r²SCAN in our DFT code); the meta-GGA r²SCAN; or the GGA PBEsol. With less exact exchange a trapped carrier tends to spread further. The cell has 140 sites, on r²SCAN's lattice from our DFT code, with one mean-value k-point, a cutoff of 400 eV and the PAW files O, Sn_d_GW and Zn_GW. The starting structure and the spin came from an earlier search over sites, shapes and spins, in r²SCAN and HSE06 in our DFT code. HSE06 relaxed it at that spin, aiming at forces under 0.05 eV/Å. Each method was then made self-consistent at that one structure and spin, from HSE06's orbitals. To show the one k-point's error, which is probably smaller in the hybrids, PBEsol was also run on a 2×2×2 Monkhorst–Pack mesh. The contact term includes VASP's perturbative term for the core's polarisation at O, which VASP finds with a GGA's potential in every method. It leaves out the frozen core's polarisation at Sn and Zn. The calculation is scalar-relativistic, with no spin–orbit coupling, and so has no g shift and no orbital term. It has no vibrations either. Nuclear spins, moments and abundances are from EasySpin's table, after Stone (IAEA INDC(NDS)-0658 and 0650). For Zn the quadrupole moment is from Stone's later table (INDC(NDS)-0833).", "lab_check": "For nuclei other than transition-metal guests' own, the method passed its check against 73 measured couplings of 45 centres: HSE06's median error in a coupling's size was 7%, with 65 within 30%. DD-PBE0's was 7%, r²SCAN's 10% and PBEsol's 19%. HSE06's median error in 16 measured quadrupole couplings' sizes was 8%, and 58 of 71 centres had the point group of their source's model. Signs weren't checked, and many of the measured values were read from abstracts or from others' tables. Another 8 measured centres have no finished calculation.", "known_error": "In tests in HSE06 on a few centres, the largest coupling of the atom with the most spin changed by up to 7% in a cell twice as large (5 centres, in SiC, AlN, Si₃N₄ and HfO₂), by up to 3% with a higher cutoff and finer grids (9 centres), and by under 1% when relaxed further (10). In the first two of those tests, weaker couplings changed by up to 11% and 6%. All of those were at the Γ point. For five more centres in smaller cells of InGaZnO₄, In₂O₃ and ZnO, three of them at a mean-value point, the higher cutoff and finer grids changed none by over 4%. In narrower gaps the spin reaches further, and the errors are larger: for Se⁺ in Si, in PBEsol, 512 sites on a mesh changed the nearest Si's coupling by about 20%, and a weaker one by over a factor of two. Each PAW file was tested on a few small radicals or free ions, against all-electron X2C in PySCF in the same functional, with the coupling's operator by our own code. Each isotope below has VASP's error in a for the worst test with s-like spin, and for the worst with pure p or d spin, whose a comes from polarisation alone, where there was such a test. Those errors are percentages of the all-electron HSE06 value, and a positive one lies on the side away from zero. With p or d spin, much of r²SCAN's and PBEsol's difference from HSE06 in a is this error in the core's treatment, so b and the atoms' spins compare the functionals more fairly. The field gradients weren't tested in that way. Quadrupole couplings of B, Zn, Ga, Ge and In may be somewhat off. Searching 61 defects again, with three times the random moves, found a lower state at 7 of their 183 stable charges (4%).", "definitions": "Couplings are for H = S·A·I, with the state's whole spin S, and include the sign of the isotope's magnetic moment. The isotropic part a is the contact term. The axial part b is half of the dipolar principal value of largest size, so an axial tensor has a + 2b along its axis and a − b across it. At g = 2, 28.0 MHz splits a line by 1 mT. Vzz is the electric field gradient's principal value of largest size, and η is |Vxx − Vyy|/|Vzz|. In the methods other than HSE06, b and Vzz are from the principal values whose axes lie nearest to HSE06's. An atom's spin is the net spin, in electrons, of all the space that is nearer to it than to any other atom, so a vacancy's is shared among its neighbours. The parts by angular momentum are those within its PAW sphere, which misses much of a diffuse orbital and can take in some of a neighbour's. Places are in Å from the defect's middle. They and the axes are in the Cartesian frame of the primitive cell below. A small v is a vacancy.", "notes": ["In HSE06 15% of the net spin lies on the half of the cell's atoms that are furthest from the defect and from its main spins, so its couplings probably depend on the cell's size.", "In PBEsol on the mesh a level is partly filled, or a filled one lies above an empty one, so there the state isn't a gapped ground state at this spin."], "structure_in_HSE06": {"in_words": "One Sn lies on a 4-fold site of Zn, with 4 O at 2.01 to 2.02 Å.", "atoms_as_element_x_y_z_spin": ["Sn 0.00 0.00 0.00 0.17", "O -1.65 0.96 -0.63 0.08", "O 1.65 0.96 -0.63 0.08", "O 0.00 -1.91 -0.63 0.08", "O 0.00 0.00 2.02 0.07"]}, "spin_on_all_atoms_by_element": {"HSE06": {"O": 0.57, "Sn": 0.17, "Zn": 0.25}, "DD-PBE0": {"O": 0.57, "Sn": 0.17, "Zn": 0.26}, "r²SCAN": {"O": 0.6, "Sn": 0.13, "Zn": 0.27}, "PBEsol": {"O": 0.61, "Sn": 0.1, "Zn": 0.29}, "PBEsol on the mesh": {"O": 0.61, "Sn": 0.11, "Zn": 0.28}}, "isotopes": {"¹¹⁹Sn": {"I": "1/2", "γ/2π_MHz/T": -15.966, "natural_abundance_percent": 8.59, "tests_on_radicals": {"with s-like spin": {"all_electron_a_in_HSE06_MHz": -4108, "VASP's_error_percent": {"HSE06": -2, "r²SCAN": -3, "PBEsol": 4}}, "with pure p spin": {"all_electron_a_in_HSE06_MHz": -1134, "VASP's_error_percent": {"HSE06": -9, "r²SCAN": -22, "PBEsol": 8}}, "VASP's_error_in_b_in_HSE06_percent": 0}}, "¹⁷O": {"I": "5/2", "γ/2π_MHz/T": -5.774, "Q_barn": -0.0256, "natural_abundance_percent": 0.038, "tests_on_radicals": {"with s-like spin": {"all_electron_a_in_HSE06_MHz": -275, "VASP's_error_percent": {"HSE06": 3, "r²SCAN": 15, "PBEsol": 6}}, "with pure p spin": {"all_electron_a_in_HSE06_MHz": -58.8, "VASP's_error_percent": {"HSE06": 5, "r²SCAN": 69, "PBEsol": 19}}, "VASP's_error_in_b_in_HSE06_percent": 2}}, "⁶⁷Zn": {"I": "5/2", "γ/2π_MHz/T": 2.669, "Q_barn": 0.122, "natural_abundance_percent": 4.1, "tests_on_radicals": {"with s-like spin": {"all_electron_a_in_HSE06_MHz": 577, "VASP's_error_percent": {"HSE06": -2, "r²SCAN": -1, "PBEsol": 0}}, "VASP's_error_in_b_in_HSE06_percent": 3}}}, "about_the_shells": "No symmetry was imposed on the runs. The approximate point group has those of the crystal's operations that keep the nearby atoms within 0.07 Å (0.2 Å in a flexible network, if its bonds match), and the main spins and their couplings within 15%, in HSE06 or on a mesh if one was run. Spins and tensors are averaged over it, since the supercell and its k-point often have less symmetry than the defect. Where they split like nuclei by more than that, the group found is too low. A shell is the nuclei of one element that lie about as far from the defect's middle and whose principal values match within about 5% of the largest, by symmetry or by chance. Its values are their mean, and its place, neighbours and axis are those of one of them. Only the defect's own atoms, those with the most spin and the most strongly coupled are given, and none that lies nearly as close to the defect's image in the next cell. The values are for one frozen structure, whose spin can be gathered on fewer atoms than ESR finds. A real centre that hops or tunnels between like distortions shows their average, and one on another of the host's sites may differ.", "approximate_point_group": "C3v", "shells": [{"nucleus": "¹¹⁹Sn", "count": 1, "role": "the defect's own and the one with the most spin in HSE06", "place_Å": "0.00 0.00 0.00", "neighbours": "4 O at 2.01 to 2.02 Å", "spin_on_each_atom": {"HSE06": 0.174, "DD-PBE0": 0.169, "r²SCAN": 0.131, "PBEsol": 0.103, "PBEsol on the mesh": 0.109}, "spin_in_its_sphere_in_HSE06": {"s": 0.179, "p": -0.011, "d": -0.002, "f": 0.023}, "isotropic_a_MHz": {"HSE06": -8638, "DD-PBE0": -8421, "r²SCAN": -6979, "PBEsol": -5030, "PBEsol on the mesh": -5357}, "axial_b_MHz": {"HSE06": -0.79, "DD-PBE0": -0.76, "r²SCAN": -0.47, "PBEsol": -0.16, "PBEsol on the mesh": -0.15}, "principal_values_in_HSE06_MHz": [-8640, -8637, -8637]}, {"nucleus": "¹⁷O", "count": 4, "place_Å": "0.00 0.00 2.02", "from_the_nearest_atom_with_the_most_spin_Å": 2.02, "neighbours": "1 Sn at 2.02 Å and 3 Zn at 2.04 Å", "spin_on_each_atom": {"HSE06": 0.075, "DD-PBE0": 0.074, "r²SCAN": 0.06, "PBEsol": 0.051, "PBEsol on the mesh": 0.054}, "spin_in_its_sphere_in_HSE06": {"s": 0.015, "p": 0.04}, "isotropic_a_MHz": {"HSE06": -138, "DD-PBE0": -136, "r²SCAN": -105, "PBEsol": -82.0, "PBEsol on the mesh": -85.8}, "core's_part_of_a_in_HSE06_MHz": 4.21, "axial_b_MHz": {"HSE06": -9.44, "DD-PBE0": -9.28, "r²SCAN": -7.07, "PBEsol": -5.79, "PBEsol on the mesh": -6.17}, "principal_values_in_HSE06_MHz": [-157, -129, -129], "axis_of_b_in_HSE06": "0.00 0.00 1.00", "quadrupole_coupling_eQVzz/h_MHz": {"HSE06": -2.73, "DD-PBE0": -2.74, "r²SCAN": -2.9, "PBEsol": -2.97, "PBEsol on the mesh": -2.9}, "η_in_HSE06": 0.09}, {"nucleus": "¹⁷O", "count": 1, "place_Å": "0.00 0.00 -3.17", "from_the_nearest_atom_with_the_most_spin_Å": 3.17, "neighbours": "4 Zn at 1.97 to 2.02 Å", "spin_on_each_atom": {"HSE06": 0.016, "DD-PBE0": 0.016, "r²SCAN": 0.015, "PBEsol": 0.015, "PBEsol on the mesh": 0.015}, "spin_in_its_sphere_in_HSE06": {"s": 0.003, "p": 0.006}, "isotropic_a_MHz": {"HSE06": -30.9, "DD-PBE0": -30.9, "r²SCAN": -27.3, "PBEsol": -23.5, "PBEsol on the mesh": -23.2}, "core's_part_of_a_in_HSE06_MHz": 0.39, "axial_b_MHz": {"HSE06": -1.52, "DD-PBE0": -1.53, "r²SCAN": -1.39, "PBEsol": -1.26, "PBEsol on the mesh": -1.43}, "principal_values_in_HSE06_MHz": [-33.9, -29.4, -29.4], "axis_of_b_in_HSE06": "0.00 0.00 1.00", "quadrupole_coupling_eQVzz/h_MHz": {"HSE06": 0.28, "DD-PBE0": 0.28, "r²SCAN": 0.22, "PBEsol": 0.21, "PBEsol on the mesh": 0.23}, "η_in_HSE06": 0.0}, {"nucleus": "¹⁷O", "count": 9, "place_Å": "0.00 3.74 -0.61", "from_the_nearest_atom_with_the_most_spin_Å": 3.79, "neighbours": "4 Zn at 1.96 to 1.99 Å", "spin_on_each_atom": {"HSE06": 0.008, "DD-PBE0": 0.008, "r²SCAN": 0.009, "PBEsol": 0.009, "PBEsol on the mesh": 0.009}, "spin_in_its_sphere_in_HSE06": {"s": 0.002, "p": 0.003}, "isotropic_a_MHz": {"HSE06": -18.6, "DD-PBE0": -18.8, "r²SCAN": -17.8, "PBEsol": -16.2, "PBEsol on the mesh": -16.2}, "core's_part_of_a_in_HSE06_MHz": 0.12, "axial_b_MHz": {"HSE06": -0.82, "DD-PBE0": -0.83, "r²SCAN": -0.78, "PBEsol": -0.68, "PBEsol on the mesh": -0.71}, "principal_values_in_HSE06_MHz": [-20.2, -17.8, -17.7], "axis_of_b_in_HSE06": "0.00 0.99 -0.15", "quadrupole_coupling_eQVzz/h_MHz": {"HSE06": -0.37, "DD-PBE0": -0.37, "r²SCAN": -0.35, "PBEsol": -0.35, "PBEsol on the mesh": -0.36}, "η_in_HSE06": 0.18}, {"nucleus": "⁶⁷Zn", "count": 6, "place_Å": "1.64 2.89 0.04", "from_the_nearest_atom_with_the_most_spin_Å": 3.32, "neighbours": "4 O at 1.94 to 2.04 Å", "spin_on_each_atom": {"HSE06": 0.012, "DD-PBE0": 0.011, "r²SCAN": 0.01, "PBEsol": 0.009, "PBEsol on the mesh": 0.009}, "spin_in_its_sphere_in_HSE06": {"s": 0.004, "p": 0.001}, "isotropic_a_MHz": {"HSE06": 18.7, "DD-PBE0": 18.7, "r²SCAN": 17.7, "PBEsol": 15.0, "PBEsol on the mesh": 15.5}, "axial_b_MHz": {"HSE06": 0.26, "DD-PBE0": 0.26, "r²SCAN": 0.21, "PBEsol": 0.18, "PBEsol on the mesh": 0.2}, "principal_values_in_HSE06_MHz": [19.2, 18.4, 18.4], "axis_of_b_in_HSE06": "0.02 0.95 0.30", "quadrupole_coupling_eQVzz/h_MHz": {"HSE06": 11.8, "DD-PBE0": 11.8, "r²SCAN": 11.8, "PBEsol": 11.9, "PBEsol on the mesh": 11.8}, "η_in_HSE06": 0.37}, {"nucleus": "⁶⁷Zn", "count": 3, "place_Å": "-1.67 0.97 2.68", "from_the_nearest_atom_with_the_most_spin_Å": 3.31, "neighbours": "4 O at 1.95 to 2.04 Å", "spin_on_each_atom": {"HSE06": 0.01, "DD-PBE0": 0.01, "r²SCAN": 0.009, "PBEsol": 0.008, "PBEsol on the mesh": 0.008}, "spin_in_its_sphere_in_HSE06": {"s": 0.004, "p": 0.001}, "isotropic_a_MHz": {"HSE06": 16.7, "DD-PBE0": 16.7, "r²SCAN": 16.1, "PBEsol": 13.7, "PBEsol on the mesh": 13.6}, "axial_b_MHz": {"HSE06": 0.27, "DD-PBE0": 0.27, "r²SCAN": 0.22, "PBEsol": 0.19, "PBEsol on the mesh": 0.2}, "principal_values_in_HSE06_MHz": [17.2, 16.4, 16.4], "axis_of_b_in_HSE06": "0.83 -0.48 -0.27", "quadrupole_coupling_eQVzz/h_MHz": {"HSE06": 11.9, "DD-PBE0": 11.9, "r²SCAN": 12.0, "PBEsol": 12.0, "PBEsol on the mesh": 12.0}, "η_in_HSE06": 0.09}, {"nucleus": "⁶⁷Zn", "count": 3, "place_Å": "-1.65 0.96 -2.68", "from_the_nearest_atom_with_the_most_spin_Å": 3.29, "neighbours": "4 O at 1.94 to 2.05 Å", "spin_on_each_atom": {"HSE06": 0.01, "DD-PBE0": 0.01, "r²SCAN": 0.009, "PBEsol": 0.008, "PBEsol on the mesh": 0.008}, "spin_in_its_sphere_in_HSE06": {"s": 0.004, "p": 0.001}, "isotropic_a_MHz": {"HSE06": 16.0, "DD-PBE0": 16.1, "r²SCAN": 15.4, "PBEsol": 13.1, "PBEsol on the mesh": 12.9}, "axial_b_MHz": {"HSE06": 0.27, "DD-PBE0": 0.27, "r²SCAN": 0.23, "PBEsol": 0.2, "PBEsol on the mesh": 0.22}, "principal_values_in_HSE06_MHz": [16.6, 15.8, 15.7], "axis_of_b_in_HSE06": "-0.06 0.03 1.00", "quadrupole_coupling_eQVzz/h_MHz": {"HSE06": 14.6, "DD-PBE0": 14.6, "r²SCAN": 14.6, "PBEsol": 14.6, "PBEsol on the mesh": 14.6}, "η_in_HSE06": 0.37}, {"nucleus": "¹⁷O", "count": 3, "place_Å": "0.00 -1.87 4.62", "from_the_nearest_atom_with_the_most_spin_Å": 4.99, "neighbours": "4 Zn at 1.95 to 1.97 Å", "spin_on_each_atom": {"HSE06": 0.006, "DD-PBE0": 0.006, "r²SCAN": 0.007, "PBEsol": 0.007, "PBEsol on the mesh": 0.007}, "spin_in_its_sphere_in_HSE06": {"s": 0.001, "p": 0.003}, "isotropic_a_MHz": {"HSE06": -12.2, "DD-PBE0": -12.3, "r²SCAN": -13.4, "PBEsol": -12.9, "PBEsol on the mesh": -12.1}, "core's_part_of_a_in_HSE06_MHz": 0.18, "axial_b_MHz": {"HSE06": -0.54, "DD-PBE0": -0.55, "r²SCAN": -0.52, "PBEsol": -0.46, "PBEsol on the mesh": -0.53}, "principal_values_in_HSE06_MHz": [-13.2, -11.6, -11.6], "axis_of_b_in_HSE06": "0.00 -0.52 0.86", "quadrupole_coupling_eQVzz/h_MHz": {"HSE06": -0.2, "DD-PBE0": -0.2, "r²SCAN": -0.19, "PBEsol": -0.19, "PBEsol on the mesh": -0.19}, "η_in_HSE06": 0.2}], "agreement_between_methods": {"about": "Each is against HSE06. The overlap is 1 − Σ|s − s′|/Σ(|s| + |s′|) over all atoms, and is 1 where their spins are the same. The counts and the mean are over the shells above that have a principal value of 5 MHz or more in HSE06, and the mean is of the changes' sizes, in the principal value whose axis lies nearest to that of HSE06's largest. DD-PBE0 has nearly HSE06's share of exact exchange in this host, so their agreement is little test.", "DD-PBE0": {"overlap_of_the_atoms'_spins": 0.99, "shells_with_the_same_sign_of_a": "8 of 8", "same_strongest_shell": true, "mean_change_in_the_largest_principal_value_percent": 1}, "r²SCAN": {"overlap_of_the_atoms'_spins": 0.88, "shells_with_the_same_sign_of_a": "8 of 8", "same_strongest_shell": true, "mean_change_in_the_largest_principal_value_percent": 10}, "PBEsol": {"overlap_of_the_atoms'_spins": 0.81, "shells_with_the_same_sign_of_a": "8 of 8", "same_strongest_shell": true, "mean_change_in_the_largest_principal_value_percent": 22}}, "host_crystal": {"space_group": "P6_3mc", "primitive_cell_Å": ["3.2354 0.0000 0.0000", "-1.6177 2.8020 0.0000", "0.0000 0.0000 5.2115"], "supercell_matrix": [[2, 4, -1], [1, -3, -1], [-4, -3, -1]], "nearest_image_Å": 12.4}, "run_times": ["a rough start in PBEsol or PBEsol+U, an HSE06 relaxation, and the couplings in HSE06 and then in the three other methods, and in PBEsol on a mesh, in VASP (140 atoms): 7,399 s on 32 vCPUs (AMD EPYC)."]}